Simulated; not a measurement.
{"property": "adsorption energy", "adsorbate": "Ru(chd)(CO)3", "adsorbate_name": "tricarbonyl(1,3-cyclohexadiene)ruthenium", "adsorbate_formula": "C9H8O3Ru", "surface": "Ru(0001), with a quarter layer of O in hcp hollows (2×2)", "series": ["Adsorption of compounds of Ru on Ru(0001), with a quarter layer of O in hcp hollows (2×2), changing the ligands", "Adsorption of Ru(chd)(CO)3 on metals with adsorbed O, changing the metal, with its usual cover of O", "Adsorption of Ru(chd)(CO)3 on the metals, nitrides and oxides that meet in selective deposition, changing the surface", "Adsorption of Ru(chd)(CO)3 on Ru(0001), changing how the surface is ended"], "definition": "The energy of the slab with one adsorbate, less those of the relaxed clean slab and the free adsorbate, so that a negative one means binding. It has no zero-point, thermal or spin–orbit term.", "method": "Plane-wave PAW DFT, with a dipole correction and Gaussian smearing of 0.2 eV, extrapolated to none. r²SCAN+rVV10 relaxed the slabs at a cutoff of 570 eV with a shifted 2×2 mesh, and their energies are single points with a shifted 3×3 mesh. rev-vdW-DF2 and vdW-DF2 each relaxed the lowest structure and its references again, with no search of its own (so a looser form may be lower in it) and with the slab scaled to its own lattice, at 510 eV (570 for vdW-DF2). The free adsorbate is in a box, at Γ with 0.01 eV of smearing, relaxed from a conformer that the learned potential OrbMol chose. The DFT code's cutoffs are the middle of a smooth edge, and its single points have its search for lower electronic states. The slab's runs have no spin, and that with the adsorbate was tested for a magnetic state.", "slab": "The slab was cut from the bulk crystal, with 4 atomic layers. The lowest 2 are held at the bulk's places. Its cell has 64 Ru and 4 O, and one adsorbate on one side, which is 0.99 per nm².", "search": "The learned potential PET-MAD with D3 and another learned potential proposed poses from 240 starts and 48 further moves. DFT took a few steps in 14 trials, and went on to relax 3. The search was for the whole molecule, and didn't look for its reactions, whose products may lie much lower. A further search with PET-MAD, from 80 more starts, let the molecule's ligands slip on its metal, and DFT's trials include its best whole poses. Starts were put in contact, so a barrier may lie between the gas and a structure here.", "known_errors": "This sort of face wasn't checked against measurements. On others r²SCAN+rVV10 mostly bound small adsorbates too strongly, with mean errors of 23% for atoms, radicals and CO on bare metals, 31% for other molecules there and 41% on bare conducting compounds. Against the RPA on its own structures, on Cu, Ru, Mo and TiN, r²SCAN+rVV10 bound molecules more strongly by 0.42 eV on average (44%, in 38 cases), and atoms and radicals by 0.45 eV (12%, in 17). rev-vdW-DF2 did so by 21% and 13%. In 70 random cases, two searches that were at least as thorough as this one differed by over 0.05 eV in five (by up to 1.2 eV, or about 50%), and in a sixth only one of them found a minimum with the molecule whole. So a lower structure is missed in a few per cent or more. In 25 cases, 1.3 to 2 times the area moved the energy by 0.02 eV on average (1%), and 0.19 at most. On ten metallic faces two more held layers moved CO's and O's energies by 0.06 eV on average (2%), and by 0.13 at most.", "adsorption_energy_eV": {"r²SCAN+rVV10": -3.8, "rev-vdW-DF2": -3.28, "vdW-DF2": -0.82}, "agreement": "The 3 functionals agree on the sign. They span 2.98 eV, or 78% of r²SCAN+rVV10's value.", "log10_of_the_desorption_rate_per_s": {"about": "Only an estimate, which takes the binding energy for the barrier. Its prefactor of 1e16 per second is assumed, and could be off by two or three powers of ten. Each 0.1 eV of error in the energy is about another, and r²SCAN+rVV10 mostly binds too strongly, so the true rate is probably higher, and may lie outside the range. A reaction may come first.", "150 °C": {"r²SCAN+rVV10": -29, "range_over_the_functionals": [-29, 6]}, "300 °C": {"r²SCAN+rVV10": -17, "range_over_the_functionals": [-17, 9]}}, "in_r²SCAN+rVV10": {"geometry": {"about": "A bond here is a distance within 0.4 Å of the sum of two covalent radii, or 0.3 Å with H.", "binding": "Its Ru is bonded to 3 Ru of the surface; 3 of its C are each bonded to 3 Ru of the surface; 3 of its O are each bonded to 1 Ru of the surface.", "bonds_to_the_surface": {"adsorbate Ru (which had bonds to 7 C) to surface Ru (which had 1 O among its neighbours)": {"ang": [2.72, 2.72, 2.74], "bond_index_ICOBI": [0.2, 0.2, 0.16]}, "adsorbate C (which had bonds to 1 O and 1 Ru) to surface Ru": {"ang": [2.16, 2.17, 2.2], "bond_index_ICOBI": [0.32, 0.31, 0.29]}, "adsorbate C (which had bonds to 1 O and 1 Ru) to surface Ru (which had 1 O among its neighbours)": {"ang": [2.19, 2.19, 2.22, 2.22, 2.26, 2.27], "bond_index_ICOBI": [0.41, 0.41, 0.37, 0.37, 0.35, 0.34]}, "adsorbate O (which had bonds to 1 C) to surface Ru": {"ang": [2.15, 2.15, 2.15], "bond_index_ICOBI": [0.28, 0.28, 0.28]}}, "height_of_its_lowest_C_over_the_outermost_O_ang": 0.42, "its_most_changed_bonds_free_and_adsorbed_ang": {"C–O": [[1.146, 1.242], [1.146, 1.241], [1.146, 1.234]], "Ru–C": [[1.914, 1.996], [1.914, 1.995], [1.907, 1.952], [2.194, 2.177]], "C–C": [[1.434, 1.423], [1.433, 1.423], [1.514, 1.506], [1.514, 1.507]]}, "largest_move_in_the_slab_but_for_H_ang": {"O": 0.25}, "shortest_distance_to_its_periodic_images_ang": 5.63}, "parts_of_the_energy_eV": {"straining_the_slab": 0.93, "straining_the_adsorbate": 2.54, "between_its_periodic_images_without_the_slab": 0.01, "joining_the_two_in_those_shapes": -7.28}, "rVV10's_term_within_the_whole_eV": -1.19, "bader_charges_e": {"net_on_the_adsorbate's_atoms": -1.22, "at_its_closest_bonds_before_and_after": {"adsorbate Ru (which had bonds to 7 C)": [0.85, 0.79], "adsorbate O (which had bonds to 1 C)": [-1.19, -1.14], "surface Ru": [-0.01, 0.2], "adsorbate C (which had bonds to 1 O and 1 Ru)": [0.99, 0.44]}}, "dipole_of_the_free_adsorbate_debye": 3.11, "work_function_clean_and_covered_eV": [5.29, 4.25], "d_band_centre_of_the_clean_site_from_the_fermi_level_eV": {"Ru": -1.81}, "other_relaxed_structures": [{"binding": "2 of its C are each bonded to 3 Ru of the surface; 2 of its O are each bonded to 1 Ru of the surface.", "closest_bonds": ["adsorbate C (which had bonds to 1 O and 1 Ru) to surface Ru (which had 1 O among its neighbours), 2.14 Å", "adsorbate C (which had bonds to 1 O and 1 Ru) to surface Ru (which had 1 O among its neighbours), 2.15 Å"], "energy_from_the_same_zero_eV": -2.99}, {"binding": "It is split into C8H8O2Ru (bonded to the surface's Ru) and CO (bonded to the surface's Ru). Within the adsorbate 1 Ru–C bond opened.", "energy_from_the_same_zero_eV": -3.48}], "structure": {"about": "In Å, from the slab's nearest atom, with z along the outward normal.", "cell_ang": [[10.788, 0.0, 0.0], [-5.394, 9.343, 0.0], [0.0, 0.0, 28.0]], "adsorbate": ["Ru 2.71 1.56 2.51", "C 0.76 1.26 4.90", "C 1.56 -0.05 4.89", "C 2.90 0.14 4.23", "C 3.67 1.32 4.46", "C 2.92 2.53 4.45", "C 1.52 2.37 4.23", "H 0.53 1.57 5.93", "H -0.20 1.12 4.40", "H 1.72 -0.43 5.91", "H 1.01 -0.83 4.36", "H 3.45 -0.76 3.98", "H 4.75 1.32 4.47", "H 3.41 3.49 4.46", "H 0.96 3.26 3.98", "C 1.15 0.65 1.76", "O 0.13 0.07 2.14", "C 4.30 0.69 1.69", "O 5.29 0.08 2.14", "C 2.75 3.38 1.69", "O 2.71 4.53 2.14"], "nearest_atoms_of_the_slab": ["Ru 0.00 0.00 0.00", "Ru 5.47 0.00 0.00", "Ru 2.73 4.73 0.00", "Ru 4.10 2.36 0.29", "Ru 2.73 0.02 0.27", "Ru 1.38 2.35 0.27", "O -0.15 3.24 1.29", "O 5.64 3.25 1.29", "O 2.74 -1.76 1.28", "O -2.65 -1.54 1.20", "Ru 0.01 4.79 0.07", "Ru 4.16 -2.39 0.07", "Ru 1.32 -2.38 0.07", "Ru -1.40 2.33 0.07", "Ru 6.88 2.33 0.07", "Ru 5.46 4.79 0.07", "Ru -1.23 -2.37 0.07", "Ru -2.66 0.11 0.06", "Ru 1.31 6.98 0.06", "Ru 4.03 0.83 -1.99", "Ru 2.74 3.08 -1.99", "Ru 1.44 0.82 -1.98"]}}, "as_the_other_functionals_relaxed_it": {"rev-vdW-DF2": {"lattice_longer_by_percent": 0.5, "bond_from_its_Ru_to_Ru_ang": 2.73}, "vdW-DF2": {"lattice_longer_by_percent": 3.6, "binding": "Its Ru is bonded to 2 Ru of the surface; 3 of its C are each bonded to 3 Ru of the surface; 3 of its O are each bonded to 1 Ru of the surface.", "bond_from_its_Ru_to_Ru_ang": 2.84}}, "orbital_levels_from_the_vacuum_eV": {"about": "An empty level within 1.2 eV of the vacuum is left out.", "r²SCAN+rVV10": {"free_adsorbate": {"highest_filled": -5.76, "lowest_empty": -1.55}}}, "runs_below": "They are those on the slab with its adsorbate, and any that ran out of memory. The references' had like inputs, and are left out with their warnings. The first steps were stopped after six on purpose, which the DFT code can call a failure.", "run_times": ["relaxations with a learned potential, and not DFT (89 atoms): 46 s on one shared H100.", "search for poses with the learned potential PET-MAD-S 1.6.0 and D3, 2 runs (89 atoms): 830 to 1,019 s each on 16 vCPUs (AMD EPYC, Intel Xeon).", "r²SCAN+rVV10 first steps from several poses in the DFT code, 4 runs (89 atoms): 324 to 1,163 s each on 8 vCPUs (AMD EPYC, Intel Xeon).", "r²SCAN+rVV10 relaxation, 3 runs (89 atoms): 178 to 500 s each on 8 vCPUs (AMD EPYC).", "r²SCAN+rVV10 single point (89 atoms): 1,242 s on 16 vCPUs (AMD EPYC).", "r²SCAN+rVV10 single point, 2 runs (89 atoms): 398 to 466 s each on 8 vCPUs (AMD EPYC).", "rev-vdW-DF2 relaxation (89 atoms): 224 s on 8 vCPUs (AMD EPYC).", "rev-vdW-DF2 single point (89 atoms): 121 s on 8 vCPUs (AMD EPYC).", "vdW-DF2 relaxation (89 atoms): 681 s on 8 vCPUs (AMD EPYC).", "vdW-DF2 single point (89 atoms): 165 s on 8 vCPUs (AMD EPYC)."]}